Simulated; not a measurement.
{"formula": "C12H14CoN4O6S2", "space_group": "P2_1/c", "property": "magnetic ground state among collinear orders", "method": {"name": "r²SCAN+rVV10", "program": "dft", "known_error": "On insulators without a U in our tests, it told rightly whether a magnet has a net moment or is an antiferromagnet in 124 of 135, missed measured ordered moments by 0.4 μB on average, and gave an order to 9 of 22 that really have none. Its competing phases and elements may have used any of our builds. Put on one zero, their energies agreed within 0.13 meV per atom in nine of ten, but about one magnetic run in fifty ended in another state."}, "notes": ["The moments are spins alone, and a site's is that within a sphere whose radius is about 0.4 of its atom's shortest bond.", "A label such as O1 counts that element's sites, in the structure's order.", "Without a U, the gap in r²SCAN+rVV10 of a compound with moments on an open d shell can be several times too narrow."], "caution": "Some of these results are doubtful; see the notes after them.", "values": {"magnetic_order": "ferromagnetic", "kind_of_order_is_decided_in_this_method": false, "net_moment_μB_per_formula_unit": 3.0, "magnetisation_T": 0.082, "site_moments_μB": {"Co": 2.57, "O1": 0.04}, "list_of_orders": [{"order": "spins opposed in all of the Co–Co pairs at 5.28 Å and none at 9.07 Å", "energy_meV_per_magnetic_atom": -0.5}, {"order": "spins opposed in all of the Co–Co pairs at 5.28 Å and all at 9.07 Å", "energy_meV_per_magnetic_atom": -0.5}, {"order": "spins opposed in all of the Co–Co pairs at 5.28 Å and half at 9.07 Å", "energy_meV_per_magnetic_atom": -0.5}, {"order": "spins opposed in none of the Co–Co pairs at 5.28 Å and all at 9.07 Å", "energy_meV_per_magnetic_atom": 0.0}, {"order": "parallel spins", "energy_meV_per_magnetic_atom": 0}]}, "structure": {"cell": {"a": 5.284, "b": 13.594, "c": 12.011, "beta": 98.04}, "sites": [["Co", "2a", 0, 0, 0], ["C", "4e", 0.0213, 0.1452, 0.4297], ["C", "4e", 0.0689, 0.1563, 0.2336], ["C", "4e", 0.1496, 0.1818, 0.3447], ["C", "4e", 0.1845, 0.5829, 0.1007], ["C", "4e", 0.2604, 0.5583, 0.2118], ["C", "4e", 0.2593, 0.6149, 0.7188], ["O", "4e", 0.2141, 0.5766, 0.3986], ["O", "4e", 0.2954, 0.1058, 0.0233], ["O", "4e", 0.3493, 0.2431, 0.371], ["N", "4e", 0.1331, 0.5962, 0.2917], ["N", "4e", 0.175, 0.5734, 0.6362], ["H", "4e", 0.0808, 0.1656, 0.5165], ["H", "4e", 0.1572, 0.1812, 0.1629], ["H", "4e", 0.2903, 0.5534, 0.0373], ["H", "4e", 0.308, 0.1512, 0.9618], ["H", "4e", 0.4181, 0.5106, 0.2421], ["H", "4e", 0.4215, 0.2372, 0.8026], ["H", "4e", 0.4732, 0.0891, 0.0545], ["S", "4e", 0.3888, 0.6722, 0.8321]], "relaxed_in": "r²SCAN+rVV10", "starting_structure": "a measured one from the Crystallography Open Database"}, "ground_state": {"method": "r²SCAN+rVV10", "program": "dft", "energy_above_hull_meV_per_atom": 316}, "notes_on_the_results": {"notes": ["By their coarse meshes of k-points, the list's energies can be several meV off.", "The lowest orders that were compared lie within 1 meV per magnetic atom of each other, so in this method the crystal would order only below about 10 K, if at all, unless other pairs of spins couple more strongly.", "Its volume ends 5% smaller than in the measured structure from which it began. The calculation leaves out thermal and zero-point expansion.", "The magnetic order is undecided, since the lowest states are too close to rank with confidence. One of them has opposed spins and no net moment, and the values are for another.", "No state is clearly lower than this one, of those found from seven collinear starts. The list's distances and energies, per Co, are from rougher runs with fewer k-points, on the structure relaxed from parallel spins. With the full k-points, and relaxed only where that promised a gain, the best other state lies 0.5 meV per Co lower. That is so slight that parallel spins are shown by convention. The list leaves out further states, from 0.0 up."]}}